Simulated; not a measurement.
{"formula": "Sr4PBr5", "space_group": "C2/m", "property": "band gap", "method": {"name": "HSE06, without phonons or spin–orbit coupling, but for the values that name the coupling", "program": "dft", "known_error": "In our tests on 150 semiconductors to which it gave 1 to 4 eV, HSE06 missed the measured gap by 0.3 eV on average, and was up to about 1 eV too narrow in ionic ones."}, "notes": ["Coordinates of k are in the reciprocal axes of the conventional cell."], "values": {"band_gap_eV": 2.79, "gap_type": "indirect, but nearly direct", "valence_top_at": "Γ", "conduction_bottom_at": "zone-boundary point k = (1, 0, 0)", "least_direct_gap_eV": 2.8, "least_direct_gap_at": "zone-boundary point k = (1, 0, 0)", "band_gap_with_spin_orbit_eV": 2.78}, "structure": {"cell": {"a": 19.158, "b": 4.462, "c": 8.559, "beta": 108.11}, "sites": [["Sr", "4i", 0.1653, 0, 0.1195], ["Sr", "4i", 0.4973, 0, 0.7603], ["P", "2a", 0, 0, 0], ["Br", "2c", 0, 0, 0.5], ["Br", "4i", 0.3316, 0, 0.136], ["Br", "4i", 0.329, 0, 0.6382]], "relaxed_in": "r²SCAN+rVV10", "starting_structure": "a calculated one from the Open Quantum Materials Database"}, "ground_state": {"method": "r²SCAN+rVV10", "program": "dft", "energy_above_hull_meV_per_atom": 19, "band_gap_eV": 2.29, "magnetic_order": "none"}, "notes_on_the_results": {"notes": ["The gap with spin–orbit coupling is HSE06's, less the 0.01 eV that the coupling takes from the gap in r²SCAN on this structure."]}, "run_times": {"this_property": ["HSE06 single point with band energies (10 atoms, 36 k-points, bands at 5 k-points): 20 s on 16 vCPUs (Intel Xeon).", "r²SCAN single point, 2 runs (10 atoms): 8 s (36 k-points) and 21 s (135 k-points) on 4 vCPUs (Intel Xeon).", "r²SCAN single point with band energies (10 atoms, 36 k-points, bands at 65 k-points): 21 s on 16 vCPUs (Intel Xeon).", "r²SCAN single point with band energies (10 atoms, 36 k-points, bands at 10 k-points): 11 s on 4 vCPUs (Intel Xeon).", "r²SCAN+SOC single point with band energies (10 atoms, 36 k-points, with a search for the band edges over many further k-points): 14 s on 16 vCPUs (Intel Xeon).", "Together these used 17 vCPU-minutes.", "Of these, the runs added for a study of the band edges with spin–orbit coupling (methods run: r²SCAN, r²SCAN+SOC) used 12 vCPU-minutes.", "A calculation may also rest on runs that weren't added for it."]}}